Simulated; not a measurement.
{"formula": "Zr2FeH5", "space_group": "P4/ncc", "property": "altermagnetism and spin splitting", "method": {"name": "r²SCAN", "program": "dft", "known_error": "Its classing of a given order agreed with a second analysis for all 137 antiferromagnets in our tests, and r²SCAN overstated the largest splitting by 40% in the one metal that we set against photoemission (Yang et al., arXiv:2405.12575)."}, "notes": ["The remaining notes are on the crystal's structure and ground state.", "r²SCAN can give a metal moments that are too large, or that the real one lacks, and can choose the wrong order.", "r²SCAN puts the magnetic metals Cr, Fe and Co too low in energy beside many of their compounds, so this crystal's energy above the hull may be too high."], "structure": {"origin_choice": 2, "cell": {"a": 6.895, "c": 5.692}, "sites": [["Zr", "8f", 0.0879, 0.9121, 0.25], ["Fe", "4c", 0.25, 0.25, 0.013], ["H", "4b", 0.75, 0.25, 0], ["H", "16g", 0.0309, 0.1634, 0.0736]], "relaxed_in": "r²SCAN", "starting_structure": "a calculated one from the Materials Project"}, "values": {"is_altermagnet": true, "largest_spin_moment_within_a_sphere_μB": 1.64, "wave_type": "g", "mean_splitting_in_the_top_1_eV_of_filled_states_eV": 0.026, "mean_splitting_in_the_bottom_1_eV_of_empty_states_eV": 0.047, "largest_splitting_in_those_filled_states_eV": 0.292, "largest_spin_polarisation_of_a_current_percent": 0, "is_clearly_below_other_sorts_of_order": null, "best_other_order_less_best_altermagnet_meV_per_magnetic_atom": 44}, "ground_state": {"method": "r²SCAN", "program": "dft", "energy_above_hull_meV_per_atom": 65, "magnetic_order": "antiferromagnetic"}, "notes_on_the_results": {"notes": ["In the calculated order, spins are opposed in all of the Fe–Fe pairs at 2.85 Å. The real crystal's pattern can be another.", "It is an altermagnet, of g-wave type. No translation or inversion takes one spin's atoms to the other's, but a twofold rotation does. So the two spins' bands are split, with a sign that changes across four surfaces through Γ. Of the orders that were searched, the best that isn't an altermagnet lies 48 meV per Fe higher. That compares the best order of each sort on the structure and k-points of the search's rougher runs, and so leaves out what each gains by relaxing. An order that alternates from cell to cell is no altermagnet. For each of the 5 distinct ways to double the cell, the one that is most like this order was also run, with no atom moved from this order's own relaxed structure. The lowest of those, which alternates across the (100) planes, lies 44 meV per Fe higher. The energy that is given for the best other order counts the lowest of the doubled cells too.", "The splittings leave out spin–orbit coupling, and are between each band and the same band of the other spin at its k-point. A mean splitting is over a mesh of 251 k-points that is skewed to keep off the planes where symmetry allows no splitting. The largest splitting found in the top 1 eV of the filled states is 0.29 eV, between −0.22 and +0.07 eV from the Fermi level, at a point near k = (0.36, 0.11, 0.07). Bands are paired in order of energy, which understates a splitting where they cross. By its symmetry, a current is unpolarised in every direction. Here k is in the reciprocal axes of the conventional cell."]}, "run_times": {"this_property": ["r²SCAN single point with band energies (32 atoms, 300 k-points, bands at 125 k-points, spin-polarised): 43 s on 16 vCPUs (AMD EPYC).", "r²SCAN single point, 6 runs (spin-polarised): from 18 s (32 atoms, 192 k-points) to 2.1 min (64 atoms, 96 k-points) on 16 vCPUs (AMD EPYC), summing to 8.1 min.", "Together these used 2.4 vCPU-hours."]}}